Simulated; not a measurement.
{"formula": "MgAgAuIn", "space_group": "F-43m", "property": "Bader charges", "method": {"name": "r²SCAN, with Bader's analysis of the density", "program": "our DFT code", "known_error": "In our tests on over 100 crystals, our DFT code's and VASP's mean charges of an element differed by 0.01 e in the median, and by about 0.3 e at most, in perchlorates, where our DFT code's match a calculation with all the electrons."}, "notes": ["A Bader charge is not an oxidation state: in a salt it's usually smaller, and in an alloy it also counts how the atoms share the space.", "Our own script averages the atoms' charges, and gives any maximum of the density on a bond between two like atoms of a non-metal or metalloid to those atoms.", "Electrons between the atoms, as in an electride, count as an atom's unless the density has a maximum there.", "The values leave out spin–orbit coupling."], "values": {"mean_charges_e": {"Mg": 1.62, "Ag": -0.56, "Au": -1.42, "In": 0.36}, "mean_basin_volumes_Å3": {"Mg": 6.0, "Ag": 21.8, "Au": 27.5, "In": 19.0}}, "structure": {"cell": {"a": 6.674}, "sites": [["Mg", "4a", 0, 0, 0], ["Ag", "4c", 0.25, 0.25, 0.25], ["Au", "4d", 0.75, 0.75, 0.75], ["In", "4b", 0.5, 0.5, 0.5]], "relaxed_in": "r²SCAN", "starting_structure": "a calculated one from the Alexandria database"}, "ground_state": {"method": "r²SCAN", "program": "our DFT code", "energy_above_hull_meV_per_atom": 48, "magnetic_order": "none"}, "run_times": {"this_property": ["Our DFT code, r²SCAN single point with Bader charges (4 atoms, 14×14×14 k-mesh): 14 s on 4 vCPUs (Intel Xeon)."]}}